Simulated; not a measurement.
{"formula": "Nb2FePtSn2", "space_group": "I-42d", "property": "Seebeck coefficient against doping and temperature", "of": {"carriers": "holes"}, "method": {"name": "Boltzmann equation at a constant relaxation time, on r²SCAN's bands with spin–orbit coupling", "program": "The DFT code and BoltzTraP2 26.3.1", "known_error": "In our tests on 18 doped crystals with gaps under 1 eV in r²SCAN, it missed 76 measured coefficients by 24 μV/K in the median, and nine in ten by under 100."}, "notes": ["BoltzTraP2 interpolated the bands from 126 k-points that symmetry leaves distinct, and misses further points near the edges by about 2 meV.", "In an intermetallic compound of a transition metal, HSE06 can make the gap far too wide.", "Each mass is that of one parabolic band with as many holes and the same conductivity or Seebeck coefficient. Those are of the holes alone, and count the undoped crystal's own among them.", "While one sign of carrier conducts, the coefficient depends on how the relaxation time changes with energy, and not on its length. The second set of values has scattering in proportion to the density of states, which in doped crystals missed measurements by more, nearly always falling short, and sometimes had the wrong sign.", "Doping only moves the Fermi level in the static crystal's bands, which is crude at 10²¹ per cm³. Phonon drag and polarons are left out, and whether the crystal can be so doped or so heated isn't calculated.", "The remaining notes are on the crystal's structure and ground state.", "In an intermetallic compound, boride, carbide or silicide of a transition metal, the gap in r²SCAN can be too wide as well as too narrow."], "caution": "Some of these results are doubtful; see the notes after them.", "structure": {"cell": {"a": 6.118, "c": 12.12}, "sites": [["Nb", "8d", 0.2327, 0.25, 0.125], ["Fe", "4a", 0, 0, 0], ["Pt", "4b", 0, 0, 0.5], ["Sn", "8d", 0.7611, 0.25, 0.125]], "relaxed_in": "r²SCAN", "starting_structure": "a calculated one from the Open Quantum Materials Database"}, "values": {"net_doping_per_cm3": [1e+18, 1e+19, 1e+20, 1e+21], "seebeck_coefficient_microvolt_per_K": {"300 K": [662, 464, 269, 97], "600 K": [473, 550, 357, 173], "900 K": [-200, 190, 401, 219]}, "seebeck_coefficient_with_scattering_by_density_of_states_microvolt_per_K": {"300 K": [608, 411, 224, 67], "600 K": [-277, 466, 302, 117], "900 K": [-390, -325, 285, 160]}, "seebeck_coefficient_by_axis_microvolt_per_K": {"a": {"300 K": [662, 464, 270, 96], "600 K": [545, 548, 354, 169], "900 K": [-123, 270, 400, 214]}, "c": {"300 K": [633, 437, 256, 168], "600 K": [-352, 601, 453, 275], "900 K": [-433, -310, 438, 300]}}, "conductivity_over_relaxation_time_1e18_per_ohm_m_s": {"300 K": [0.018, 0.18, 1.8, 17], "600 K": [0.021, 0.17, 1.6, 16], "900 K": [0.29, 0.27, 1.5, 14]}, "conductivity_over_relaxation_time_by_axis_1e18_per_ohm_m_s": {"a": {"300 K": [0.026, 0.26, 2.6, 25], "600 K": [0.029, 0.24, 2.4, 23], "900 K": [0.33, 0.35, 2.1, 20]}, "c": {"300 K": [0.0011, 0.011, 0.096, 0.93], "600 K": [0.0051, 0.014, 0.13, 1.6], "900 K": [0.22, 0.11, 0.2, 2.2]}}, "undoped_seebeck_coefficient_microvolt_per_K": {"600 K": -391, "900 K": -237}, "undoped_seebeck_coefficient_with_scattering_by_density_of_states_microvolt_per_K": {"600 K": -581, "900 K": -388}, "undoped_seebeck_coefficient_by_axis_microvolt_per_K": {"a": {"600 K": -295, "900 K": -168}, "c": {"600 K": -646, "900 K": -434}}, "undoped_conductivity_over_relaxation_time_1e18_per_ohm_m_s": {"600 K": 0.021, "900 K": 0.31}, "undoped_conductivity_over_relaxation_time_by_axis_1e18_per_ohm_m_s": {"a": {"600 K": 0.022, "900 K": 0.34}, "c": {"600 K": 0.017, "900 K": 0.24}}, "undoped_carriers_of_each_sign_per_cm3": {"600 K": 2.3e+17, "900 K": 4.4e+18}, "fermi_level_below_the_valence_band_top_eV": {"300 K": [-0.13, -0.07, -0.01, 0.09], "600 K": [-0.32, -0.2, -0.08, 0.06], "900 K": [-0.41, -0.35, -0.18, 0.02]}, "conductivity_mass_in_electron_masses": {"300 K": [1.6, 1.6, 1.6, 1.7], "600 K": [1.7, 1.7, 1.7, 1.8], "900 K": [1.9, 1.9, 1.9, 2.0]}, "seebeck_mass_in_electron_masses": {"300 K": [3.7, 3.7, 3.7, 3.5], "600 K": [3.7, 3.7, 3.7, 3.8], "900 K": [3.7, 3.7, 3.7, 3.8]}, "highest_power_factor_over_relaxation_time_1e10_W_per_m_K2_s": {"300 K": 18, "600 K": 47, "900 K": 68}, "doping_at_that_power_factor_per_cm3": {"300 K": 4e+20, "600 K": 1e+21, "900 K": 1e+21}, "seebeck_coefficient_at_that_power_factor_microvolt_per_K": {"300 K": 152, "600 K": 173, "900 K": 219}, "gap_of_these_bands_eV": 0.68}, "ground_state": {"method": "r²SCAN", "program": "dft", "energy_above_hull_meV_per_atom": 0, "magnetic_order": "none"}, "notes_on_the_results": {"notes": ["The undoped crystal's own electrons and holes change the coefficient by 10 μV/K or more up to 10¹⁸ per cm³ at 600 K and up to 10¹⁹ at 900 K, and the second set's often at heavier doping and lower temperature too. Those values, of which some even have their sign reversed, hang on the gap, and on giving electrons and holes the same relaxation time. HSE06 gives these bands a gap of 1.08 eV.", "The bands have a gap of 0.68 eV, against a gap of 0.70 eV without spin–orbit coupling.", "Within 0.3 eV of their top, the valence bands have maxima at the zone-boundary point k = (0.5, 0.5, 0) (2 valleys), at the zone-boundary point k = (0.5, 0.5, 0) (one valley, in one spin–orbit branch, 0.03 eV lower), at the zone-boundary point k = (0.5, 0.5, 0) (2 valleys, in one spin–orbit branch, 0.04 eV lower), at Γ (one valley, 0.12 eV lower) and further off at other points. Here k is in the reciprocal axes of the conventional cell. Valleys with a barrier of under 15 meV between them count as one. Where the coupling parts the spins, a valley that is named for a point may lie beside it.", "The undoped values hang on the gap, and the coefficient above all on the assumption that electrons and holes have the same relaxation time. At 300 K the gap is too wide for the sums to give them.", "The values without an axis are for grains of all orientations side by side. It can conduct under 5% as well along c as it does at best, so the coefficient there is of little use, and a few carriers of the other sign can set it.", "The highest power factor is sought among the dopings of 10¹⁷ to 10²¹ per cm³ that give the coefficient the carriers' own sign, and leave the Fermi level within 0.5 eV of the gap. At 600 and 900 K it is still rising at one of those limits."]}, "run_times": {"this_property": ["r²SCAN+SOC single point with band energies, 4 runs (12 atoms, 75 k-points): from 15 s (bands at 6 k-points) to 60 s (bands at 101 k-points) on 16 vCPUs (AMD EPYC), summing to 2.1 min.", "BoltzTraP2, band interpolation and Boltzmann transport (12 atoms, 34 bands, 126 irreducible k-points): 26 s on 4 vCPUs (AMD EPYC).", "BoltzTraP2, band interpolation and search for valleys (12 atoms, 34 bands, 126 irreducible k-points): 20 s on 4 vCPUs (AMD EPYC).", "Together these used 37 vCPU-minutes."]}}